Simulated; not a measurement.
{"formula": "Sr3RhAmO6", "space_group": "R-3c", "property": "electric field gradients and quadrupole couplings", "method": {"name": "r²SCAN", "program": "dft", "known_error": "In our tests on 74 crystals, none a known magnet or with a U, 83 quadrupole couplings lay typically 10% from the measured ones, but small ones can be far off, and in four salts with nearly degenerate d orbitals Fe's Mössbauer splittings were mostly 1.6 to 3 times too large."}, "notes": ["The gradients are for atoms at rest. Vzz is the tensor's principal value of largest size. A coupling is the size of eQVzz/h, for the isotope's tabulated quadrupole moment Q (Stone, IAEA, INDC(NDS)-0833, 2021).", "Spin–orbit coupling is left out, which can move the gradients at and beside Am. In our tests it moved some heavy elements' by next to nothing, and Bi's in Bi₂Se₃ by over half.", "The gradients are those of the magnetic state, whose order, uneven filling of the orbitals or slight distortion can give a site a gradient or an asymmetry that the structure's symmetry forbids. Where it makes a site's atoms differ, the largest is given. An NQR line leaves out the hyperfine field of that order, which would split it.", "The remaining notes are on the crystal's structure and ground state.", "Nearly all the compounds of Am from which the hull is built are copies of like elements' compounds, so a missing competing phase is likelier than usual.", "A partly filled 5f shell has several states in r²SCAN, and a calculation can end in one that is up to 0.1 eV per atom above the lowest, with another gap and another ranking of the magnetic orders. In our tests against measurement, r²SCAN bound trivalent americium too weakly, by about 0.8 eV for each Am atom, and tetravalent by 0.4. So it can make americium divalent where it really isn't.", "The ground state's moments on americium are the spins alone, without the orbital moments that spin–orbit coupling brings. In trivalent americium, the usual kind, the orbital moment cancels the spin, so americium may really have no moment.", "r²SCAN puts the filled 5f levels of americium too high and the empty ones too low, so the real gap may be much wider than r²SCAN's, as it was by 1.5 to 2 eV in our tests of three dioxides.", "The ground state's two gaps alone don't show whether spin–orbit coupling has inverted the bands.", "With spin–orbit coupling a gap in r²SCAN is usually too narrow, unless the bands are inverted, so it needn't be nearer the real one than the gap without.", "r²SCAN can choose the wrong magnetic order, or give one to a crystal that really has none."], "caution": "Some of these results are doubtful; see the notes after them.", "structure": {"cell": {"a": 9.825, "c": 11.49}, "sites": [["Sr", "18e", 0.37, 0, 0.25], ["Rh", "6b", 0, 0, 0], ["Am", "6a", 0, 0, 0.25], ["O", "36f", 0.0239, 0.1824, 0.3924]], "relaxed_in": "r²SCAN", "starting_structure": "a guess, made by putting other elements into another crystal's structure, with its cell estimated from like compounds, by learned potentials and a fit to DFT's volumes"}, "values": {"sites": {"Sr": {"Vzz_1e21_V_per_m2": -4.77, "asymmetry": 0.87, "isotope": "87Sr", "quadrupole_coupling_size_MHz": 35.2, "highest_NQR_line_MHz": 5.49}, "Rh": {"Vzz_1e21_V_per_m2": 5.24, "asymmetry": 0.0}, "Am": {"Vzz_1e21_V_per_m2": null}, "O": {"Vzz_1e21_V_per_m2": 8.69, "asymmetry": 0.17, "Vzz_axis": "towards a neighbouring Rh", "isotope": "17O", "quadrupole_coupling_size_MHz": 5.38, "highest_NQR_line_MHz": 1.6}}}, "ground_state": {"method": "r²SCAN", "program": "dft", "energy_above_hull_meV_per_atom": 30, "magnetic_order": "antiferromagnetic"}, "notes_on_the_results": {"notes": ["In 10²¹ V/m², Vzz comes out as −57.2 (asymmetry 0.00) at Am. That isn't given as a value, since the f shell may be partly filled, and this calculation can't be relied on for which of its orbitals are filled.", "By Löwdin's projections, O's p orbital along the axis of Vzz holds 1.50 electrons, and the two across it 1.71 each on average. These counts move charge from anions to cations, so they compare only between sites with like neighbours, and to about 0.03 electron. In our tests such counts followed large changes of a gradient, but not always those of about 10%.", "Where the asymmetry is near 1, Vzz's sign and axis say little."]}, "run_times": {"this_property": ["r²SCAN single point with electric field gradients (22 atoms, 128 k-points, spin-polarised): 45 s on 16 vCPUs (Intel Xeon).", "r²SCAN single point (22 atoms, 128 k-points, spin-polarised): 53 s on 16 vCPUs (Intel Xeon).", "Together these used 26 vCPU-minutes."]}}